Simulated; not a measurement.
{"formula": "LaGdPI2", "space_group": "P3m1", "property": "relaxed structure and formation energy", "method": {"name": "r²SCAN+rVV10", "program": "dft", "known_error": "On layered crystals in our tests, it missed measured formation enthalpies by 0.08 eV per atom and volumes by 1.9% on average. Its competing phases and elements may have used any of our builds. Put on one zero, their energies agreed within 0.13 meV per atom in nine of ten, but about one magnetic run in fifty ended in another state."}, "notes": ["A learned potential took the relaxation's first steps, and DFT finished it. No distortion of lower symmetry was looked for, except any that an order of spins or orbitals brings, so the crystal may be unstable against one.", "The values with spin–orbit coupling rest on a further run, with no atom moved and the spins started along c. All the others leave it out.", "The hull is built from a list of measured and predicted phases of these elements, in the same method. Most of those were relaxed by a learned potential and then loosely by DFT, which in a few left the potential's cell as it was.", "The states at the Fermi level are averaged over about 0.1 eV.", "A label such as I1 counts that element's sites, in the structure's order.", "Our list of phases has no other structure of this formula, so none was compared.", "A non-collinear magnetic order, of which none was calculated, may be lower.", "Without a U, r²SCAN+rVV10 can turn an insulating oxide or halide with moments into a metal."], "caution": "Some of these results are doubtful; see the notes after them.", "structure": {"cell": {"a": 4.216, "c": 10.785}, "sites": [["La", "1a", 0, 0, 0], ["Gd", "1b", "1/3", "2/3", 0.2906], ["P", "1c", "2/3", "1/3", 0.1549], ["I", "1a", 0, 0, 0.4779], ["I", "1b", "1/3", "2/3", 0.798]], "relaxed_in": "r²SCAN+rVV10", "before_relaxation": {"source": "a calculated one from the Open Quantum Materials Database", "space_group": "P3m1", "cell": {"a": 4.233, "c": 11.134}, "sites": [["La", "1a", 0, 0, 0], ["Gd", "1b", "1/3", "2/3", 0.28], ["P", "1c", "2/3", "1/3", 0.1488], ["I", "1a", 0, 0, 0.4624], ["I", "1b", "1/3", "2/3", 0.8045]]}}, "values": {"formation_energy_eV_per_atom": -1.773, "energy_above_hull_meV_per_atom": 7, "cohesive_energy_eV_per_atom": 4.77, "band_gap_eV": 0.0, "states_at_fermi_level_per_eV_per_atom": 0.3, "unenhanced_sommerfeld_coefficient_mJ_per_K2_per_mol_of_atoms": 0.71, "density_g_per_cm3": 5.81, "volume_Å3_per_atom": 33.21, "magnetic_order": "antiferromagnetic", "kind_of_order_is_decided_in_this_method": true, "net_moment_μB_per_formula_unit": 0.0, "formation_energy_with_spin_orbit_eV_per_atom": -1.764, "band_gap_with_spin_orbit_eV": 0.0, "states_at_fermi_level_with_spin_orbit_per_eV_per_atom": 0.3, "dimensions_of_bonding": 2, "is_polar": true, "nearest_neighbours_Å": {"Gd–P": 2.84, "La–P": 2.95, "Gd–I": 3.16, "La–I": 3.27}, "neighbours": {"La": "3 P at 2.95 Å and 3 I at 3.27 Å [LaP₃I₃ octahedron, angles 80 to 94°]", "Gd": "3 P at 2.84 Å and 3 I at 3.16 Å [GdP₃I₃ octahedron, angles 84 to 96°]", "P": "3 Gd at 2.84 Å and 3 La at 2.95 Å", "I1": "3 Gd at 3.16 Å", "I2": "3 La at 3.27 Å"}, "shortest_distances_of_other_pairs_Å": {"La–Gd": 3.97}, "lowest_mixture_of_other_formulas": [{"formula": "Gd2PI2", "space_group": "P-3m1", "share_of_atoms": 0.5, "formation_energy_eV_per_atom": -1.733, "structure_is_by_analogy": true}, {"formula": "La2PI2", "space_group": "P-3m1", "share_of_atoms": 0.5, "formation_energy_eV_per_atom": -1.827, "structure_is_from": "the Materials Project"}], "energy_above_that_mixture_meV_per_atom": 7}, "notes_on_the_results": {"notes": ["Through its 3 P and 3 I, La shares edges with 6 La and 3 Gd, and corners with 3 Gd. Through its 3 P and 3 I, Gd shares edges with 3 La and 6 Gd, and corners with 3 La.", "The strongest bonds, judged by their lengths, form layers, and the shortest contact between those is I–I at 4.22 Å.", "The formation energy is relative to double hcp La, ferromagnetic hcp Gd, black P (measured enthalpies usually start from red P or else from white P, which lies higher) and solid I₂.", "r²SCAN+rVV10 can choose the wrong magnetic order in a metal."]}, "run_times": {"relaxation_and_ground_state": ["The learned potential PET-OMat, first guess at the structure, which DFT may not use (5 atoms): 9 s on 4 vCPUs (AMD EPYC).", "r²SCAN+rVV10 single point, 3 runs (5 atoms, spin-polarised): from 14 s (72 k-points) to 33 s (288 k-points, light settings) on 4 vCPUs (Intel Xeon), summing to 66 s.", "r²SCAN+rVV10 single point, 5 runs (spin-polarised, light settings): from 15 s (10 atoms, 144 k-points) to 1.8 min (20 atoms, 72 k-points) on 16 vCPUs, summing to 2.8 min.", "r²SCAN+rVV10 relaxation, 5 runs (spin-polarised): from 8 s (5 atoms, 243 k-points, 7 steps) to 3.9 min (20 atoms, 144 k-points, 5 steps) on 16 vCPUs, summing to 6.0 min.", "r²SCAN+rVV10 single point with band energies (20 atoms, 144 k-points, bands at 123 k-points, spin-polarised): 3.9 min on 16 vCPUs (Intel Xeon).", "r²SCAN+rVV10 single point with density of states (20 atoms, 36 k-points, 288-point k-mesh for the density of states, spin-polarised): 2.0 min on 16 vCPUs (Intel Xeon).", "r²SCAN+rVV10+SOC single point with density of states (20 atoms, 36 k-points, 288-point k-mesh for the density of states): 4.6 min on 16 vCPUs (Intel Xeon).", "Together these used 5.2 vCPU-hours."]}}